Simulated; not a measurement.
{"formula": "MgCd2Te3", "space_group": "Cc", "property": "infrared spectrum", "method": {"name": "r²SCAN+rVV10, from the harmonic vibrations at Γ and the Born charges, with the response to a field in r²SCAN", "program": "dft", "known_error": "In our tests of r²SCAN on 200 measured infrared and Raman lines of 41 crystals, half of the frequencies were within 1.6% and nine in ten within 7%, soft ones worst, but no intensity was compared with a measurement."}, "notes": ["By symmetry, the optical modes are 16A′ + 17A″, seen in both Raman and infrared spectra.", "Only a few kinds of bond are examined in naming a mode's motion, so it may also stretch others.", "The lines are at their harmonic, transverse frequencies. Stability away from Γ wasn't calculated. Intensities are areas, averaged over directions and for a mole of the formula as it's written. A relative one has the largest as 100. Brackets give the direction of the field that is absorbed. Only the main shares of the kinetic energy are given.", "The values leave out spin–orbit coupling.", "The remaining notes are on the crystal's structure and ground state.", "The gap in r²SCAN+rVV10 is typically 20 to 30% too narrow, by our tests.", "With spin–orbit coupling a gap in r²SCAN+rVV10 is usually too narrow, so it needn't be nearer the real one than the gap without."], "caution": "Some of these results are doubtful; see the notes after them.", "values": {"infrared_active_lines": 33, "strongest_line_cm-1": 248, "its_intensity_km_per_mol": 187, "total_intensity_km_per_mol": 995, "highest_polar_longitudinal_frequency_cm-1": 266, "lines": [{"frequency_cm-1": 29, "symmetry": "A″ (∥ b)", "relative_intensity": 0, "raman_active": true, "kinetic_energy": "Te 51%, Cd 47%"}, {"frequency_cm-1": 30, "symmetry": "A′ (⊥ b)", "relative_intensity": 0, "raman_active": true, "kinetic_energy": "Te 53%, Cd 44%"}, {"frequency_cm-1": 37, "symmetry": "A′ (⊥ b)", "relative_intensity": 0, "raman_active": true, "kinetic_energy": "Cd 53%, Te 45%"}, {"frequency_cm-1": 40, "symmetry": "A″ (∥ b)", "relative_intensity": 0, "raman_active": true, "kinetic_energy": "Te 49%, Cd 48%"}, {"frequency_cm-1": 43, "symmetry": "A″ (∥ b)", "relative_intensity": 0, "raman_active": true, "kinetic_energy": "Te 52%, Cd 43%"}, {"frequency_cm-1": 47, "symmetry": "A′ (⊥ b)", "relative_intensity": 0, "raman_active": true, "kinetic_energy": "Te 55%, Cd 38%"}, {"frequency_cm-1": 55, "symmetry": "A′ (⊥ b)", "relative_intensity": 0, "raman_active": true, "kinetic_energy": "Cd 49%, Te 47%"}, {"frequency_cm-1": 56, "symmetry": "A″ (∥ b)", "relative_intensity": 0, "raman_active": true, "kinetic_energy": "Cd 48%, Te 47%"}, {"frequency_cm-1": 60, "symmetry": "A″ (∥ b)", "relative_intensity": 1, "raman_active": true, "kinetic_energy": "Te 55%, Cd 38%"}, {"frequency_cm-1": 63, "symmetry": "A′ (⊥ b)", "relative_intensity": 0, "raman_active": true, "kinetic_energy": "Te 62%, Cd 29%"}, {"frequency_cm-1": 109, "symmetry": "A″ (∥ b)", "relative_intensity": 1, "raman_active": true, "kinetic_energy": "Te 62%, Cd 37%"}, {"frequency_cm-1": 114, "symmetry": "A″ (∥ b)", "relative_intensity": 0, "raman_active": true, "kinetic_energy": "Te 74%, Cd 25%"}, {"frequency_cm-1": 114, "symmetry": "A′ (⊥ b)", "relative_intensity": 3, "raman_active": true, "kinetic_energy": "Te 84%"}, {"frequency_cm-1": 116, "symmetry": "A′ (⊥ b)", "relative_intensity": 3, "raman_active": true, "kinetic_energy": "Te 78%, Cd 20%"}, {"frequency_cm-1": 118, "symmetry": "A″ (∥ b)", "relative_intensity": 0, "raman_active": true, "kinetic_energy": "Te 87%"}, {"frequency_cm-1": 135, "symmetry": "A′ (⊥ b)", "relative_intensity": 29, "raman_active": true, "kinetic_energy": "Cd 55%, Te 44%", "motion": "stretches Cd–Te"}, {"frequency_cm-1": 136, "symmetry": "A″ (∥ b)", "relative_intensity": 4, "raman_active": true, "kinetic_energy": "Cd 52%, Te 48%", "motion": "stretches Cd–Te"}, {"frequency_cm-1": 136, "symmetry": "A″ (∥ b)", "relative_intensity": 31, "raman_active": true, "kinetic_energy": "Cd 52%, Te 47%", "motion": "stretches Cd–Te"}, {"frequency_cm-1": 136, "symmetry": "A′ (⊥ b)", "relative_intensity": 13, "raman_active": true, "kinetic_energy": "Cd 56%, Te 43%", "motion": "stretches Cd–Te"}, {"frequency_cm-1": 141, "symmetry": "A′ (⊥ b)", "relative_intensity": 63, "raman_active": true, "kinetic_energy": "Te 53%, Cd 47%", "motion": "stretches Cd–Te"}, {"frequency_cm-1": 143, "symmetry": "A″ (∥ b)", "relative_intensity": 17, "raman_active": true, "kinetic_energy": "Te 55%, Cd 45%", "motion": "stretches Cd–Te"}, {"frequency_cm-1": 143, "symmetry": "A′ (⊥ b)", "relative_intensity": 21, "raman_active": true, "kinetic_energy": "Te 56%, Cd 44%", "motion": "stretches Cd–Te"}, {"frequency_cm-1": 145, "symmetry": "A″ (∥ b)", "relative_intensity": 7, "raman_active": true, "kinetic_energy": "Te 58%, Cd 42%", "motion": "stretches Cd–Te"}, {"frequency_cm-1": 147, "symmetry": "A′ (⊥ b)", "relative_intensity": 18, "raman_active": true, "kinetic_energy": "Te 60%, Cd 40%", "motion": "stretches Cd–Te"}, {"frequency_cm-1": 149, "symmetry": "A″ (∥ b)", "relative_intensity": 0, "raman_active": true, "kinetic_energy": "Te 62%, Cd 38%", "motion": "stretches Cd–Te"}, {"frequency_cm-1": 150, "symmetry": "A″ (∥ b)", "relative_intensity": 14, "raman_active": true, "kinetic_energy": "Te 62%, Cd 37%", "motion": "stretches Cd–Te"}, {"frequency_cm-1": 150, "symmetry": "A′ (⊥ b)", "relative_intensity": 3, "raman_active": true, "kinetic_energy": "Te 60%, Cd 39%", "motion": "stretches Cd–Te"}, {"frequency_cm-1": 244, "symmetry": "A′ (⊥ b)", "relative_intensity": 17, "raman_active": true, "kinetic_energy": "Mg 85%", "motion": "stretches Mg–Te"}, {"frequency_cm-1": 246, "symmetry": "A″ (∥ b)", "relative_intensity": 13, "raman_active": true, "kinetic_energy": "Mg 87%", "motion": "stretches Mg–Te"}, {"frequency_cm-1": 248, "symmetry": "A′ (⊥ b)", "relative_intensity": 100, "raman_active": true, "kinetic_energy": "Mg 88%", "motion": "stretches Mg–Te"}, {"frequency_cm-1": 249, "symmetry": "A″ (∥ b)", "relative_intensity": 86, "raman_active": true, "kinetic_energy": "Mg 88%", "motion": "stretches Mg–Te"}, {"frequency_cm-1": 250, "symmetry": "A′ (⊥ b)", "relative_intensity": 82, "raman_active": true, "kinetic_energy": "Mg 88%", "motion": "stretches Mg–Te"}, {"frequency_cm-1": 259, "symmetry": "A″ (∥ b)", "relative_intensity": 4, "raman_active": true, "kinetic_energy": "Mg 93%", "motion": "stretches Mg–Te"}]}, "structure": {"cell": {"a": 7.946, "b": 13.766, "c": 7.953, "beta": 109.47}, "sites": [["Mg", "4a", 0, 0.0829, 0], ["Cd", "4a", 0.0007, 0.2493, 0.5018], ["Cd", "4a", 0.0013, 0.4166, 0.0012], ["Te", "4a", 0.3715, 0.0836, 0.1244], ["Te", "4a", 0.3776, 0.2522, 0.6251], ["Te", "4a", 0.3784, 0.4189, 0.1291]], "relaxed_in": "r²SCAN+rVV10", "starting_structure": "a calculated one from the Alexandria database"}, "ground_state": {"method": "r²SCAN+rVV10", "program": "dft", "energy_above_hull_meV_per_atom": 2, "magnetic_order": "none"}, "notes_on_the_results": {"notes": ["The second strongest line, at 249 cm⁻¹, is 86% as strong as the strongest, so a small error could make them change places.", "The Born charges, as means over directions and each element's atoms, are 1.93 for Mg, 2.17 for Cd and −2.09 for Te."]}, "run_times": {"this_property": ["r²SCAN+rVV10 finite-difference Γ-point phonons with their ground state (12 atoms, 36 k-points): 8.2 min on 4 vCPUs (Intel Xeon 6975P-C).", "r²SCAN DFPT permittivity and Born charges with their ground state (12 atoms, 36 k-points, 180-point k-mesh for the density and further k-points of its own for the field's response): 9 s on one H100 GPU.", "Together these used 33 vCPU-minutes and 9 s of an H100."]}}